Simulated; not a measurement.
{"formula": "Ir2Ga", "space_group": "C2/m", "property": "electric field gradients and quadrupole couplings", "method": {"name": "r²SCAN", "program": "dft", "known_error": "These runs use's own PAW data, which differ from the ground state's."}, "notes": ["The gradients are for atoms at rest. Vzz is the tensor's principal value of largest size. A coupling is the size of eQVzz/h, for the isotope's tabulated quadrupole moment Q (Stone, IAEA, INDC(NDS)-0833, 2021). A site's number counts its element's sites in the structure's order.", "Spin–orbit coupling is left out, which can move the gradients at and beside Ir. In our tests it moved some heavy elements' by next to nothing, and Bi's in Bi₂Se₃ by over half."], "caution": "Some of these results are doubtful; see the notes after them.", "structure": {"cell": {"a": 13.17, "b": 2.801, "c": 4.626, "beta": 91.35}, "sites": [["Ir", "2a", 0, 0, 0], ["Ir", "2d", 0, 0.5, 0.5], ["Ir", "4i", 0.1711, 0, 0.3685], ["Ga", "4i", 0.3419, 0, 0.1195]], "relaxed_in": "r²SCAN", "starting_structure": "a calculated one from the Alexandria database"}, "values": {"sites": {"Ir1": {"Vzz_1e21_V_per_m2": 5.22, "asymmetry": 0.9, "Vzz_axis": "at 45° to its shortest bond (to Ga)", "isotope": "191Ir", "quadrupole_coupling_size_MHz": 103, "highest_NQR_line_MHz": 58.1}, "Ir2": {"Vzz_1e21_V_per_m2": 12.2, "asymmetry": 0.96, "Vzz_axis": "along b (towards a neighbouring Ir)", "isotope": "191Ir", "quadrupole_coupling_size_MHz": 240, "highest_NQR_line_MHz": 137}, "Ir3": {"Vzz_1e21_V_per_m2": -5.52, "asymmetry": 0.59, "Vzz_axis": "at 44° to its shortest bond (to Ga)", "isotope": "191Ir", "quadrupole_coupling_size_MHz": 109, "highest_NQR_line_MHz": 57.6}, "Ga": {"Vzz_1e21_V_per_m2": -6.48, "asymmetry": 0.61, "isotope": "69Ga", "quadrupole_coupling_size_MHz": 26.8, "highest_NQR_line_MHz": 14.2}}}, "ground_state": {"method": "r²SCAN", "program": "dft", "energy_above_hull_meV_per_atom": 47, "magnetic_order": "none"}, "notes_on_the_results": {"notes": ["By Löwdin's projections in the DFT code, Ir1's d orbitals hold 7.99 electrons, and dxy + dx²−y² − (dxz + dyz)/2 − dz² is −0.07, with z along the axis of Vzz; Ir2's d orbitals hold 7.88 electrons, and dxy + dx²−y² − (dxz + dyz)/2 − dz² is +0.18, with z along the axis of Vzz; Ir3's d orbitals hold 7.99 electrons, and dxy + dx²−y² − (dxz + dyz)/2 − dz² is +0.15, with z along the axis of Vzz. These counts move charge from anions to cations, so they compare only between sites with like neighbours, and to about 0.03 electron. A positive imbalance makes Vzz more positive, but uneven p orbitals, which aren't counted, often outweigh it.", "The gradient at Ir1, Ir2 and Ir3 is less sure than the known error says.", "At Ga, a coarser mesh of k-points may change the gradient by up to a quarter, or by 0.04 × 10²¹ V/m² where it is small.", "Where the asymmetry is near 1, Vzz's sign and axis say little.", "The remaining notes are on the crystal's structure and ground state.", "Another structure of this formula, one from Alexandria in space group P2/m, lies 15 meV per atom below the crystal."]}, "run_times": {"this_property": ["r²SCAN single point with electric field gradients (6 atoms, 4,500 k-points): 35 s on 16 vCPUs (Intel Xeon).", "r²SCAN single point with electric field gradients on a coarser k-mesh as a check (6 atoms, 2,250 k-points): 69 s on 4 vCPUs (Intel Xeon).", "r²SCAN single point (6 atoms, 972 k-points): 34 s on 4 vCPUs (Intel Xeon).", "Together these used 16 vCPU-minutes."]}}